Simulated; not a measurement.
{"formula": "Er3Fe4Ge4", "space_group": "Immm", "property": "electric field gradients and quadrupole couplings", "method": {"name": "r²SCAN", "program": "our DFT code", "known_error": "In our tests on 74 crystals, none a known magnet or with a U, 83 quadrupole couplings lay typically 10% from the measured ones, but small ones can be far off, and in four salts with nearly degenerate d orbitals Fe's Mössbauer splittings were mostly 1.6 to 3 times too large."}, "notes": ["The gradients are for atoms at rest. Vzz is the tensor's principal value of largest size. A coupling is the size of eQVzz/h, for the isotope's tabulated quadrupole moment Q (Stone, IAEA, INDC(NDS)-0833, 2021). A site's number counts its element's sites in the structure's order.", "The gradients are those of the magnetic state, whose order, uneven filling of the orbitals or slight distortion can give a site a gradient or an asymmetry that the structure's symmetry forbids. Where it makes a site's atoms differ, the largest is given. An NQR line leaves out the hyperfine field of that order, which would split it.", "In our tests on five metals of lanthanides with 4f in the core, each relaxed in both codes, our DFT code's and VASP's gradients at atoms other than the lanthanide and Pt differed by up to a quarter, and small ones and their asymmetries by more.", "Any hyperfine field from the 4f moments of Er is left out.", "The remaining notes are on the crystal's structure and ground state.", "Er is calculated as trivalent, with its 4f electrons held in the core, so their moment and levels are left out. Its PAW file is pslibrary's, regenerated with an added f projector that was set by agreement with VASP.", "r²SCAN puts the magnetic metals Cr, Fe and Co too low in energy beside many of their compounds, so one that has been made can seem unstable, most of all where that element is among its competing phases.", "r²SCAN can give a metal moments that are too large, or that the real one lacks, and can choose the wrong order."], "caution": "Some of these results are doubtful; see the notes after them.", "structure": {"cell": {"a": 4.156, "b": 6.781, "c": 13.47}, "sites": [["Er", "2a", 0, 0, 0], ["Er", "4j", 0.5, 0, 0.3723], ["Fe", "8l", 0, 0.322, 0.3276], ["Ge", "4h", 0, 0.1949, 0.5], ["Ge", "4i", 0, 0, 0.2223]], "relaxed_in": "r²SCAN", "starting_structure": "a calculated one from the Materials Project"}, "values": {"sites": {"Er1": {"Vzz_1e21_V_per_m2": null}, "Er2": {"Vzz_1e21_V_per_m2": null}, "Fe": {"Vzz_1e21_V_per_m2": -4.23, "asymmetry": 0.66}, "Ge1": {"Vzz_1e21_V_per_m2": 9.66, "asymmetry": 0.17, "Vzz_axis": "along b (towards a neighbouring Ge)", "isotope": "73Ge", "quadrupole_coupling_size_MHz": 45.8, "highest_NQR_line_MHz": 7.61}, "Ge2": {"Vzz_1e21_V_per_m2": -6.19, "asymmetry": 0.6, "Vzz_axis": "along a", "isotope": "73Ge", "quadrupole_coupling_size_MHz": 29.3, "highest_NQR_line_MHz": 4.74}}}, "ground_state": {"method": "r²SCAN", "program": "our DFT code", "energy_above_hull_meV_per_atom": 32, "magnetic_order_without_4f_moments": "antiferromagnetic"}, "notes_on_the_results": {"notes": ["In 10²¹ V/m², Vzz comes out as +1.31 (asymmetry 0.21) at Er1 and +7.87 (asymmetry 0.58) at Er2. That isn't given as a value, since the 4f electrons are frozen as a round shell, which leaves out their own gradient.", "By Löwdin's projections, Ge1's p orbital along the axis of Vzz holds 0.95 electrons, and the two across it 1.16 each on average; Ge2's p orbital along the axis of Vzz holds 1.18 electrons, and the two across it 1.13 each on average. These counts move charge from anions to cations, so they compare only between sites with like neighbours, and to about 0.03 electron. In our tests such counts followed large changes of a gradient, but not always those of about 10%.", "At Fe, a coarser mesh of k-points may change the gradient by up to a quarter, or by 0.04 × 10²¹ V/m² where it is small."]}, "run_times": {"this_property": ["Our DFT code, r²SCAN single point with electric field gradients, 2 runs (22 atoms, spin-polarised): 77 s (240 k-points) and 2.3 min (8×8×8 k-mesh) on 16 vCPUs (AMD EPYC).", "Our DFT code, r²SCAN single point (22 atoms, 240 k-points, spin-polarised): 93 s on 16 vCPUs (AMD EPYC).", "Together these used 82 vCPU-minutes."]}}